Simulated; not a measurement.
{"material": "amorphous SiO₂/largely crystalline HfO₂ with an oxide layer of 50% Ce and 50% Mg", "family": "dipole layers between amorphous silica and largely crystalline hafnia", "design": {"dopant": "Ce", "codopant": "Mg", "share": 50}, "added_cations_1e14_per_cm2": {"Ce": 3.63, "Mg": 3.63}, "method": "Learned potentials made this structure. NEP89 quenched the two films, and PET-MAD relaxed them, and then, with every mass set to 25 u, melted the middle of the stack at 5000 K, held it at 3200 K for 4.5 ps, cooled it to 1400 K in 9 ps and then to 100 K, and relaxed it. r²SCAN at 500 eV (PAW, Γ point, dipole correction) then relaxed it for up to 12 steps, towards 0.12 eV/Å. Atoms tagged 0 stayed where the potentials put them, and those tagged 2 moved as one body. The undoped stacks' and crystalline oxides' values were calculated beforehand in the DFT code, with the same PAW files. A threshold shift is the vacuum step of a blank, which is the same stack with a layer of HfO₂, less this stack's.", "check_against_measurements": "This method missed its check: for six elements, differences between mean shifts were 0.32 V off, where 0.25 was allowed and predicting no change gives 0.44. That supports a large change's direction, and not its size. The other quantities are unchecked. No measured shift was compared for Ce.", "limits": "There is no silicon channel, gate metal or fixed charge, and the layer was put at the interface by hand. The potentials have no explicit long-range electrostatics. PET-MAD's energies favour large dipoles more than r²SCAN's do, so it probably exaggerates differences between layers. The slab's free faces can set its gap. The melt's height is fixed by an assumed volume for each oxide, which the added thickness mostly repeats.", "note": "This is one small glass. Its step scatters from glass to glass by 0.6 to 1.2 V, depending on the layer, so only the mean of many is a prediction. A state's shares are as the DFT code divides it among the atoms, and another division would give other shares.", "zero_of_the_shifts": "The blank only adds HfO₂ to HfO₂, which should shift nothing, yet its vacuum step lies 0.26 ± 0.05 V from that of the stack with no layer, for an unknown cause. So the zero of these shifts is unsure by about that much, and those from the blank were mostly more negative than the measured ones.", "threshold_shift_of_all_cells_V": {"mean": -0.422, "standard_error": 0.064, "cells": 125, "mean_from_the_stack_with_no_layer": -0.147}, "r2SCAN": {"vacuum_step_hafnia_less_silica_eV": -1.695, "slab_gap_eV": 1.627, "highest_filled_state_shares": {"O": 0.95, "Si": 0.04, "Hf": 0.0, "Mg": 0.01, "Ce": 0.0}, "lowest_empty_state_shares": {"O": 0.04, "Si": 0.0, "Hf": 0.0, "Mg": 0.0, "Ce": 0.95}, "threshold_shift_V": 0.202, "largest_force_left_eV_per_angstrom": 0.121, "dopants": {"Ce": {"effective_coordination_number": 5.49, "oxygen_bond_angstrom": 2.252, "share_of_its_oxygens_on_Si": 0.19, "share_of_its_oxygens_on_Hf": 0.81}, "Mg": {"effective_coordination_number": 3.95, "oxygen_bond_angstrom": 2.02, "share_of_its_oxygens_on_Si": 0.33, "share_of_its_oxygens_on_Hf": 0.67}}, "Si_O_Si_bridges": 44, "oxygens_on_one_Si": 8, "O_O_bonds": 0}, "HSE06_on_that_structure": {"vacuum_step_hafnia_less_silica_eV": -1.754, "slab_gap_eV": 3.178}, "structure_from_the_learned_potentials": {"cell_angstrom": [10.5, 10.5, 29.0], "elements": "O Si Si O O Si Si O O Si O O Si O O O O O Si O O O O O O O O O Si O O Si O O O Si Si O O O Si O O O Si O O Si O O Si Si Si O Si O O O O Si O O Si Si Si O Si Si O O O O Hf Hf O Hf Hf O O O Hf Hf O O O O O O O O O O Hf O O O Hf Hf Hf O O O O O O Hf O Hf O O O O O O O O O Hf Hf Hf O O O Hf O O O Hf O O Hf Hf Hf O O Hf O O Hf O O Hf O Hf O O O O O O O Mg Ce O O O Mg Ce O Ce Mg Mg O Ce", "tags": "10001011111010010011000010101010111011110000100001011100011010100010011012111211221212221212222112122111222112121122222121111112121121222211112211111111111111111111", "positions_angstrom": [[10.204, 0.123, 9.974], [2.773, 7.508, 6.235], [5.548, 6.995, 7.039], [3.584, 1.217, 7.98], [0.3, 2.432, 10.837], [3.217, 6.475, 8.746], [9.496, 5.634, 10.629], [5.987, 7.583, 11.554], [4.612, 0.363, 10.181], [6.062, 0.67, 10.774], [8.464, 2.391, 9.482], [2.497, 7.604, 7.835], [2.875, 8.348, 13.825], [8.548, 8.969, 6.077], [0.393, 4.509, 6.814], [2.188, 0.916, 10.2], [6.854, 7.806, 7.551], [10.115, 5.268, 9.177], [3.54, 1.42, 9.568], [6.137, 10.312, 12.207], [9.142, 8.653, 8.648], [6.147, 5.694, 6.278], [2.276, 0.732, 5.848], [8.913, 0.657, 7.614], [0.226, 6.35, 11.485], [10.33, 0.14, 5.47], [2.794, 4.232, 15.702], [8.212, 4.478, 7.521], [0.773, 0.873, 10.968], [4.796, 1.503, 5.698], [9.083, 4.256, 11.338], [2.027, 4.667, 6.768], [2.799, 6.659, 10.311], [6.499, 10.006, 15.967], [3.923, 2.99, 9.881], [0.05, 9.358, 9.068], [5.441, 3.601, 9.802], [1.96, 7.898, 12.508], [8.772, 0.532, 14.393], [2.572, 1.681, 16.512], [6.69, 4.342, 6.978], [7.545, 0.778, 5.354], [4.416, 7.71, 6.083], [2.776, 3.269, 6.358], [9.214, 2.018, 13.807], [5.593, 3.934, 8.12], [2.401, 5.958, 5.8], [9.656, 5.201, 7.629], [9.346, 6.672, 7.018], [0.77, 0.164, 12.356], [8.824, 0.057, 6.082], [6.733, 6.092, 11.444], [1.51, 7.332, 11.053], [0.918, 8.372, 10.001], [1.202, 10.078, 6.175], [2.55, 5.073, 8.256], [4.798, 6.534, 8.4], [8.107, 6.455, 10.561], [5.836, 4.976, 10.567], [6.364, 1.635, 6.111], [6.185, 2.338, 10.675], [6.475, 1.238, 7.693], [9.219, 2.711, 10.904], [3.366, 1.736, 6.465], [7.773, 1.135, 8.676], [0.888, 9.844, 7.766], [5.913, 8.682, 12.741], [8.456, 7.984, 7.343], [6.737, 3.186, 5.866], [7.014, 8.523, 13.908], [7.266, 0.121, 9.844], [1.851, 8.677, 5.582], [8.038, 8.511, 15.666], [4.474, 2.225, 23.22], [9.868, 8.699, 14.889], [8.08, 3.511, 19.488], [9.605, 0.809, 18.346], [2.722, 1.076, 23.644], [2.598, 7.095, 14.824], [4.28, 10.01, 17.491], [2.72, 10.142, 22.117], [6.226, 10.141, 22.115], [2.277, 9.685, 14.521], [4.473, 3.478, 21.638], [0.271, 2.101, 14.246], [6.225, 8.768, 23.585], [9.723, 8.767, 23.596], [7.984, 8.73, 21.634], [4.607, 6.973, 17.464], [2.721, 6.329, 23.646], [4.754, 1.594, 18.888], [4.473, 0.753, 21.83], [9.721, 4.887, 22.121], [7.973, 6.006, 21.826], [6.224, 1.076, 23.643], [7.795, 7.39, 17.459], [7.952, 8.48, 19.337], [4.473, 7.475, 23.217], [0.937, 8.722, 19.497], [0.965, 8.729, 21.634], [7.975, 3.48, 21.637], [2.387, 2.333, 19.346], [6.364, 7.196, 19.566], [6.199, 4.236, 19.963], [0.972, 0.756, 21.828], [2.72, 4.888, 22.124], [4.472, 6.003, 21.831], [0.927, 3.72, 19.53], [10.244, 1.957, 16.912], [6.224, 3.517, 23.592], [5.906, 4.832, 15.659], [7.975, 0.756, 21.825], [6.071, 2.015, 16.526], [9.822, 7.44, 19.079], [0.972, 3.478, 21.641], [2.719, 8.768, 23.585], [6.223, 6.328, 23.644], [7.975, 2.223, 23.219], [6.223, 4.889, 22.12], [4.309, 3.422, 19.547], [4.474, 8.728, 21.634], [8.084, 2.994, 14.442], [2.343, 7.447, 18.831], [6.225, 0.481, 17.851], [0.579, 6.852, 16.618], [9.944, 2.312, 19.643], [9.694, 4.825, 19.97], [7.974, 7.475, 23.216], [2.732, 9.861, 19.981], [9.719, 3.515, 23.595], [1.008, 3.107, 15.906], [4.652, 3.412, 15.95], [0.97, 7.476, 23.218], [0.718, 4.464, 17.638], [9.72, 6.324, 23.646], [9.723, 10.137, 22.119], [9.723, 1.072, 23.646], [0.97, 6.004, 21.83], [2.846, 0.685, 18.326], [4.462, 4.313, 17.788], [7.686, 1.706, 18.693], [9.477, 6.07, 17.59], [2.723, 3.518, 23.596], [0.972, 2.222, 23.223], [6.319, 9.814, 19.672], [2.712, 4.742, 20.015], [7.072, 5.572, 12.877], [8.252, 9.834, 17.709], [8.006, 4.688, 17.859], [4.413, 8.67, 13.4], [0.235, 4.707, 14.828], [6.225, 5.722, 17.56], [6.611, 1.071, 14.503], [8.727, 1.882, 12.223], [4.605, 1.8, 14.462], [8.665, 6.404, 15.428], [3.491, 0.397, 15.361], [4.527, 8.195, 19.276], [0.956, 10.225, 18.135], [2.698, 6.115, 16.986], [7.519, 4.902, 14.568], [0.348, 10.326, 14.155], [9.642, 9.874, 20.0], [0.191, 6.665, 14.43]]}, "structure_after_r2SCAN": {"cell_angstrom": [10.5, 10.5, 29.0], "elements": "O Si Si O O Si Si O O Si O O Si O O O O O Si O O O O O O O O O Si O O Si O O O Si Si O O O Si O O O Si O O Si O O Si Si Si O Si O O O O Si O O Si Si Si O Si Si O O O O Hf Hf O Hf Hf O O O Hf Hf O O O O O O O O O O Hf O O O Hf Hf Hf O O O O O O Hf O Hf O O O O O O O O O Hf Hf Hf O O O Hf O O O Hf O O Hf Hf Hf O O Hf O O Hf O O Hf O Hf O O O O O O O Mg Ce O O O Mg Ce O Ce Mg Mg O Ce", "tags": "10001011111010010011000010101010111011110000100001011100011010100010011012111211221212221212222112122111222112121122222121111112121121222211112211111111111111111111", "positions_angstrom": [[10.169, 0.13, 9.955], [2.773, 7.508, 6.235], [5.548, 6.995, 7.039], [3.584, 1.217, 7.98], [0.189, 2.442, 10.921], [3.217, 6.475, 8.746], [9.444, 5.633, 10.594], [5.951, 7.649, 11.401], [4.532, 0.388, 10.157], [5.997, 0.681, 10.702], [8.42, 2.397, 9.488], [2.497, 7.604, 7.835], [2.798, 8.444, 13.739], [8.548, 8.969, 6.077], [0.393, 4.509, 6.814], [2.102, 1.03, 10.129], [6.854, 7.806, 7.551], [10.115, 5.268, 9.177], [3.488, 1.474, 9.548], [6.022, 10.352, 12.142], [9.142, 8.653, 8.648], [6.147, 5.694, 6.278], [2.276, 0.732, 5.848], [8.913, 0.657, 7.614], [0.158, 6.38, 11.45], [10.33, 0.14, 5.47], [2.421, 4.584, 15.366], [8.212, 4.478, 7.521], [0.723, 0.905, 10.938], [4.796, 1.503, 5.698], [8.99, 4.273, 11.316], [2.027, 4.667, 6.768], [2.771, 6.64, 10.314], [5.97, 10.404, 15.545], [3.89, 3.032, 9.871], [0.05, 9.358, 9.068], [5.409, 3.625, 9.783], [1.855, 7.959, 12.458], [8.3, 0.64, 14.474], [2.289, 1.976, 16.149], [6.69, 4.342, 6.978], [7.545, 0.778, 5.354], [4.416, 7.71, 6.083], [2.776, 3.269, 6.358], [8.938, 2.019, 13.812], [5.593, 3.934, 8.12], [2.401, 5.958, 5.8], [9.656, 5.201, 7.629], [9.346, 6.672, 7.018], [0.786, 0.156, 12.294], [8.824, 0.057, 6.082], [6.71, 6.166, 11.336], [1.47, 7.323, 11.022], [0.927, 8.377, 9.972], [1.202, 10.078, 6.175], [2.55, 5.073, 8.256], [4.798, 6.534, 8.4], [8.072, 6.471, 10.424], [5.797, 4.996, 10.555], [6.364, 1.635, 6.111], [6.131, 2.348, 10.668], [6.475, 1.238, 7.693], [9.114, 2.719, 10.934], [3.366, 1.736, 6.465], [7.773, 1.135, 8.676], [0.888, 9.844, 7.766], [5.815, 8.714, 12.616], [8.456, 7.984, 7.343], [6.737, 3.186, 5.866], [6.905, 8.547, 13.774], [7.224, 0.119, 9.824], [1.851, 8.677, 5.582], [7.852, 9.086, 15.414], [4.064, 2.665, 22.857], [9.754, 9.025, 14.694], [7.656, 3.936, 19.126], [9.192, 1.238, 18.062], [2.313, 1.516, 23.281], [2.4, 7.273, 14.78], [3.911, 10.372, 17.214], [2.311, 10.582, 21.754], [5.816, 10.581, 21.752], [2.336, 9.842, 14.401], [4.064, 3.918, 21.275], [0.007, 2.067, 14.161], [5.816, 9.208, 23.222], [9.314, 9.207, 23.233], [7.575, 9.17, 21.27], [4.257, 7.329, 17.244], [2.311, 6.769, 23.282], [4.36, 1.983, 18.56], [4.064, 1.193, 21.466], [9.311, 5.327, 21.758], [7.563, 6.446, 21.462], [5.815, 1.516, 23.28], [7.444, 7.842, 17.155], [7.565, 8.911, 19.024], [4.063, 7.915, 22.854], [0.555, 9.13, 19.152], [0.555, 9.169, 21.27], [7.566, 3.92, 21.273], [1.987, 2.702, 19.026], [6.014, 7.655, 19.327], [5.786, 4.659, 19.595], [0.563, 1.196, 21.465], [2.31, 5.328, 21.76], [4.062, 6.443, 21.467], [0.505, 4.049, 19.179], [9.963, 2.436, 16.757], [5.815, 3.957, 23.228], [5.619, 5.16, 15.299], [7.566, 1.196, 21.462], [5.603, 2.385, 16.173], [9.429, 7.893, 18.804], [0.562, 3.918, 21.278], [2.309, 9.208, 23.222], [5.813, 6.768, 23.28], [7.566, 2.663, 22.855], [5.813, 5.329, 21.757], [3.908, 3.813, 19.193], [4.064, 9.168, 21.27], [7.887, 3.14, 14.339], [1.994, 7.856, 18.607], [5.834, 0.887, 17.506], [0.299, 7.18, 16.441], [9.479, 2.708, 19.406], [9.297, 5.26, 19.549], [7.565, 7.915, 22.853], [2.321, 10.289, 19.642], [9.309, 3.955, 23.232], [0.717, 3.442, 15.595], [4.274, 3.816, 15.551], [0.56, 7.916, 22.854], [0.442, 4.817, 17.309], [9.31, 6.764, 23.282], [9.314, 10.577, 21.755], [9.313, 1.512, 23.283], [0.561, 6.444, 21.466], [2.443, 1.079, 17.993], [4.055, 4.657, 17.413], [7.279, 2.153, 18.301], [9.123, 6.471, 17.349], [2.313, 3.958, 23.233], [0.562, 2.662, 22.86], [5.945, 10.258, 19.329], [2.298, 5.142, 19.617], [7.124, 5.714, 12.77], [7.835, 10.299, 17.334], [7.618, 5.081, 17.476], [4.325, 8.606, 13.242], [-0.186, 4.894, 14.488], [5.89, 6.157, 17.126], [6.197, 1.514, 14.135], [8.529, 1.868, 12.21], [4.233, 2.188, 14.082], [8.503, 6.722, 15.296], [3.47, 0.612, 15.264], [4.161, 8.618, 18.971], [0.551, 10.608, 17.772], [2.338, 6.374, 16.881], [7.445, 5.109, 14.511], [0.481, 10.52, 14.116], [9.241, 10.319, 19.653], [-0.076, 6.943, 14.245]]}, "run_times": ["melt and quench of 2 cells with the learned potential PET-MAD, 64 runs (164 atoms): 2,116 to 5,305 s each on 4 vCPUs (AMD EPYC, Intel Xeon).", "r²SCAN relaxation, 128 runs (164 atoms): 418 to 20,547 s each on 16 vCPUs (AMD EPYC, Intel Xeon).", "HSE06 single point, 4 runs (164 atoms): 503 to 865 s each on 16 vCPUs (AMD EPYC, Intel Xeon)."]}